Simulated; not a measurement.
{"formula": "HfZn2Sn", "space_group": "P4/mmm", "property": "electric field gradients and quadrupole couplings", "method": {"name": "r²SCAN", "program": "dft", "known_error": "In our tests on 74 crystals, 83 quadrupole couplings of various elements lay typically 10% from the measured ones, and within 25% four times in five, though small ones can be far off."}, "notes": ["The gradients are for atoms at rest. Vzz is the tensor's principal value of largest size. A coupling is the size of eQVzz/h, for the isotope's tabulated quadrupole moment Q (Stone, IAEA, INDC(NDS)-0833, 2021).", "Spin–orbit coupling is left out, which can move the gradients at and beside Hf and Sn. In our tests it moved some heavy elements' by next to nothing, and Bi's in Bi₂Se₃ by over half.", "The remaining notes are on the crystal's structure and ground state.", "r²SCAN puts grey tin, the reference for Sn, about 0.1 eV per atom too far below white tin, the metal (against the real difference in Mehl et al., arXiv:2010.07168). So a metal's formation energy can be about 0.1 eV too high for each Sn atom, as our fit to measured intermetallics also finds, with a wide scatter. That changes its energy above the hull only where elemental Sn is a competing phase."], "caution": "Some of these results are doubtful; see the notes after them.", "values": {"sites": {"Hf": {"Vzz_1e21_V_per_m2": -8.63, "asymmetry": 0.0, "isotope": "177Hf", "quadrupole_coupling_size_MHz": 703, "highest_NQR_line_MHz": 151}, "Zn": {"Vzz_1e21_V_per_m2": 5.06, "asymmetry": 0.65, "Vzz_axis": "at right angles to c", "isotope": "67Zn", "quadrupole_coupling_size_MHz": 14.9, "highest_NQR_line_MHz": 4.18}, "Sn": {"Vzz_1e21_V_per_m2": 19.0, "asymmetry": 0.0}}}, "structure": {"cell": {"a": 4.155, "c": 4.122}, "sites": [["Hf", "1a", 0, 0, 0], ["Zn", "2e", 0, 0.5, 0.5], ["Sn", "1c", 0.5, 0.5, 0]], "relaxed_in": "r²SCAN", "starting_structure": "a calculated one from the Alexandria database"}, "ground_state": {"method": "r²SCAN", "program": "dft", "energy_above_hull_meV_per_atom": 13, "magnetic_order": "none"}, "notes_on_the_results": {"notes": ["At Hf and Sn, a coarser mesh of k-points may change the gradient by up to a quarter, or by 0.04 × 10²¹ V/m² where it is small."]}, "run_times": {"this_property": ["r²SCAN single point with electric field gradients (4 atoms, 13,718 k-points): 14 s on 16 vCPUs (AMD EPYC).", "r²SCAN single point with electric field gradients (4 atoms, 5,488 k-points): 35 s on 4 vCPUs (AMD EPYC).", "Together these used 6.1 vCPU-minutes."]}}